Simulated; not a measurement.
{"formula": "ZnMnTa2O8", "space_group": "C2", "property": "refractive index and optical absorption", "method": {"name": "r²SCAN+U by independent particles, moved to HSE06's gap, without excitons, local fields, phonons or spin–orbit coupling", "program": "dft", "known_error": "We have no test on magnets, and in our tests on 54 other crystals with direct gaps over 1.2 eV, it missed the refractive index measured below the gap by 3% on average."}, "notes": ["In a magnet one shift for all transitions is crude, and those within an ion's own shell, which colour many such crystals, are missing.", "The onsets share the error of HSE06's gap. In our tests on 44 magnetic insulators of 3d metals, HSE06 missed the measured gap, mostly an edge of absorption, by 0.7 eV on average, and was usually too wide.", "Coordinates of k are in the reciprocal axes of the conventional cell.", "The remaining notes are on the crystal's structure and ground state.", "In our tests on oxides, the gap in r²SCAN with a U missed measured ones by 0.5 eV on average, and was about as often too wide as too narrow.", "r²SCAN+U can choose the wrong magnetic order, or give one to a crystal that really has none."], "caution": "The crystal's structure or ground state is in some doubt; see the notes after the results.", "structure": {"cell": {"a": 19.65, "b": 5.599, "c": 4.931, "beta": 105.39}, "sites": [["Zn", "4c", 0.242, 0, 0.2231], ["Mn", "2a", 0, 0.9615, 0], ["Mn", "2b", 0, 0.6627, 0.5], ["Ta", "4c", 0.1248, 0.5047, 0.103], ["Ta", "4c", 0.1214, 0.123, 0.5951], ["O", "4c", 0.0543, 0.7081, 0.2311], ["O", "4c", 0.0539, 0.9176, 0.733], ["O", "4c", 0.0594, 0.188, 0.2158], ["O", "4c", 0.0606, 0.4441, 0.72], ["O", "4c", 0.1694, 0.416, 0.4886], ["O", "4c", 0.1694, 0.2137, 0.9844], ["O", "4c", 0.1874, 0.9359, 0.516], ["O", "4c", 0.1926, 0.6946, 1.028]], "relaxed_in": "r²SCAN+U (U = 1.7 eV on Mn)", "starting_structure": "a calculated one from the Materials Project"}, "values": {"refractive_index_at_long_wavelengths": 2.27, "electronic_permittivity": 5.17, "refractive_index_at_589_nm": 2.37, "refractive_index_at_589_nm_by_polarisation": {"along b": 2.32, "at 27° from c": 2.36, "at 42° from a": 2.43}, "birefringence_at_long_wavelengths": 0.084, "birefringence_at_589_nm": 0.101, "abbe_number": 16, "onset_of_direct_absorption_at_1_per_μm_eV": 3.2, "onset_above_band_gap_eV": 0.1, "onset_of_direct_absorption_at_10_per_μm_eV": 3.64, "direct_absorption_at_589_nm_per_μm": 0, "efficiency_of_an_ideal_solar_cell_0.5_μm_thick_by_direct_absorption_percent": 2.8}, "ground_state": {"method": "r²SCAN+U", "program": "dft", "energy_above_hull_meV_per_atom": 70, "magnetic_order": "ferromagnetic", "kind_of_order_is_decided_in_this_method": false}, "notes_on_the_results": {"notes": ["Every transition is moved up by 1.20 eV, which makes the least direct gap 3.16 eV, as in HSE06. The band gap in HSE06 is 3.09 eV, and without phonons nothing is absorbed between the two.", "The transition across r²SCAN+U's least direct gap, at a point near k = (0, 0.18, 0), is weak: its Kane energy 2|p|²/m is 0.01 eV, as a mean over polarisations. The first transition at that point whose mean Kane energy is 1 eV or more lies 1.83 eV higher.", "The polarisations' onsets lie close together: their spread, from where one reaches 1 per μm to where all do, is 0.03 eV.", "Up to 10 eV, the mean ε₂, smoothed by 0.1 eV, has a peak of 6.4 at 7.4 eV.", "Sunlight (AM1.5G) offers 1.4 mA/cm² above the band gap of 3.09 eV, of which a film 500 nm thick on a mirror, with no reflection at its front, absorbs 1.1 by direct transitions. With only the radiative loss of a perfect absorber with that gap, a film's efficiency would be 2.8%.", "The remaining notes are on the crystal's structure and ground state.", "The crystal's relaxation moved far from the starting structure.", "The magnetic order is undecided, since the lowest states are too close to rank with confidence.", "The gap depends on the order: in r²SCAN+U and on the same k-points, another state, with opposed spins and no net moment, has a gap that is 0.08 eV wider."]}, "run_times": {"this_property": ["HSE06 single point with band energies (24 atoms, 36 k-points, bands at 8 k-points, spin-polarised): 2.0 min on 16 vCPUs (AMD EPYC).", "r²SCAN+U single point with independent-particle optics (24 atoms, 160 k-points, 196 bands, k·p interpolation between the k-points, spin-polarised): 2.0 min on 16 vCPUs (AMD EPYC).", "r²SCAN+U single point with independent-particle optics (24 atoms, 160 k-points, 1 k-point for the optics, 63 empty bands, spin-polarised): 95 s on 16 vCPUs (AMD EPYC).", "Together these used 90 vCPU-minutes."]}}